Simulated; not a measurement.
{"formula": "La2O2(SO4)", "space_group": "C2/c", "property": "point defect", "of": {"defect": "interstitial La"}, "method": {"name": "r²SCAN supercell at one k-point, searched from several starting structures in PBEsol, corrected for its size, and set against HSE06's band edges", "program": "VASP 6.6.1, with our DFT code for the band edges and the permittivity, and pydefect 0.10.1 for the correction", "known_error": "This sort of defect wasn't checked systematically, but donors' levels deeper than 0.1 eV were 0.4 eV from measured ones on average, and anion vacancies' 0.6 eV; formation energies were 0.5 eV off for Schottky and Frenkel pairs, nearly all in halides, and a like calculation of neutral oxygen vacancies was 0.8 eV off."}, "notes": ["Charges from +3 to −3 were calculated, in a supercell of 72 atoms whose images lie 9.6 Å apart. There, at one mean-value k-point, away from Γ, VASP relaxed 19 defect structures with PBEsol, and then, with r²SCAN, the best at each charge that the defect held. A relaxation stops, often at its first step in the second functional, once it is predicted to gain under 4 meV more in the first or 8 meV in the second, and that gain is counted. One that runs out of steps may have up to 50 meV left. The size correction (after Kumagai and Oba) uses a static permittivity of 10.3 to 17.3 by axis.", "Each charge's spin was chosen at a k-point that splits degenerate levels, and in PBEsol unless another came close there, so a higher one may be the true one. Only its likeliest places were calculated, so a lower one may have been missed. Only the nearest neighbours are listed, so longer bonds may be left out.", "The remaining notes are on the crystal's structure and ground state.", "The gap in r²SCAN is typically 20 to 30% too narrow, by our tests."], "caution": "Some of these results are doubtful; see the notes after them.", "values": {"stable_charges": null, "transition_levels": null, "formation_energy_with_fermi_level_at_valence_band_top_eV": null, "formation_energy_with_fermi_level_in_mid_gap_eV": null}, "structure": {"cell": {"a": 14.409, "b": 4.288, "c": 8.389, "beta": 107.05}, "sites": [["La", "8f", 0.1673, 0.0057, 0.0836], ["S", "4e", 0, 0.442, 0.25], ["O", "8f", 0.001, 0.2387, 0.3941], ["O", "8f", 0.0888, 0.3657, 0.7931], ["O", "8f", 0.2473, 0.4869, 0.6236]], "relaxed_in": "r²SCAN", "starting_structure": "a calculated one from the Materials Project"}, "ground_state": {"method": "r²SCAN", "program": "our DFT code", "energy_above_hull_meV_per_atom": 0, "magnetic_order": "none"}, "notes_on_the_results": {"notes": ["The band edges are HSE06's, by our DFT code, 6.8 eV apart. Aligned by the mean electrostatic potential, HSE06's valence-band top lies 0.68 eV below r²SCAN's, and its conduction-band bottom 0.79 eV above r²SCAN's, whose gap is 5.33 eV with the supercell's settings. Unless it is said below, a deep level stays put while those edges move, so its depth changes by that edge's shift.", "The defect's levels aren't settled, since at a charge of −1 a run didn't finish or didn't settle, and at a charge of −3 the whole cell rearranged. Started from the same rearrangement, the perfect supercell gains nothing that matters in PBEsol, so the rearrangement is the defect's own, and reaches too far for this cell.", "The study goes on without counting those runs of the defect, so none of the numbers below is settled. As the Fermi level rises through the gap, the defect's charge goes from +3 to −2, then −3. (+3/−2) isn't settled: at a charge of −1, a state that holds its hole may be missing. Whatever that state's energy, the charges 0 and −2 cross 2.67 eV above the valence-band top and 4.12 eV below the conduction-band bottom. The charge of +3 may not be stable at all, since the state at a charge of −1 may lie lower. (−2/−3) lies 5.49 eV above the valence-band top and 1.30 eV below the conduction-band bottom.", "At a charge of +3, it has 5 O at 2.21 to 2.54 Å, and 2 O atoms have moved 1.4 Å off their sites. At a charge of −2, with one unpaired electron and 75% of the atoms' spin on two La, it has 5 O at 2.17 to 2.59 Å, and 2 O atoms have moved 1.3 to 1.7 Å off their sites. At a charge of −3, it has 5 O at 2.20 to 2.67 Å and 1 S at 2.65 Å, and one O atom has moved 1.7 Å off its site.", "Formation energy, not settled: 8.72 eV with the Fermi level in mid-gap (−1.47 eV at the valence-band top and 3.25 eV at the conduction-band bottom), under the conditions of growth that favour the defect most, with a chemical potential, counted from the element at 0 K, of −5.71 eV for La, in equilibrium with solid La₂O₃ from the Materials Project and solid La₂O₂S from the Materials Project. Under the conditions that favour it least, it costs 2.67 eV more. Where the energy is below zero, the defect would form until it had moved the Fermi level.", "At a charge of +2 the defect can capture a hole from the valence-band top, which frees 4.19 eV. Its luminescence isn't settled, since its levels aren't, so these numbers are only for information. The atoms then move, by 8.9 amu^½ Å in mass-weighted distance, and give 1.50 eV to phonons, so the emission peaks at 2.68 eV. Of that relaxation, 0.36 eV is the correction for the cell's size, mostly for the ions' polarisation beyond it. The motion and its forces are only those within the cell. By the forces that set off that motion, the phonons' mean energy is 72 meV, and so the Huang–Rhys factor is 21. That makes the band 0.78 eV wide at half its height in the cold, and 0.82 eV at 300 K. The two states' parabolas cross 1.2 eV up, which is the classical barrier to capture without light. Any error in HSE06's gap passes into these energies. This capture is at the level (+3/+2), 4.19 eV above the valence-band top and 2.61 eV below the conduction-band bottom. That isn't among the levels above, since the state at a charge of +2 misses being stable by 0.26 eV where it comes nearest. In that state, with one unpaired electron and 45% of the atoms' spin on one La, it has 7 O at 2.32 to 2.70 Å and 1 S at 2.59 Å, and 2 O atoms have moved 1.6 to 1.9 Å off their sites.", "At a charge of −1 and −3 at least one starting structure didn't settle, or rearranged the whole cell, and is left out. Where La has a partly filled d or f shell, its levels are less sure, since r²SCAN misplaces such a shell. Much of the conduction-band bottom lies on La, whose 4f levels r²SCAN misplaces, so the defect's levels are less sure than usual.", "These further numbers aren't settled. Another state at a charge of −3 isn't counted, since the whole cell rearranged. If it is counted, then by r²SCAN's own states, at +3, +2, +1, 0, −1, −2 and −3, (−1/−2) lies 0.36 eV inside the valence band, and (+3/−3) lies 3.28 eV above the valence-band top. The formation energy in mid-gap is then 8.05 eV, under the conditions of growth that favour the defect most."]}, "run_times": {"this_property": ["Our DFT code, r²SCAN single point (18 atoms, 36 k-points): 9 s on 4 vCPUs (AMD EPYC).", "Our DFT code, HSE06 single point with band energies (18 atoms, 30 k-points, bands at 3 k-points): 90 s on 16 vCPUs (AMD EPYC).", "Our DFT code, r²SCAN single point with band energies (18 atoms, 80 k-points, bands at 4 k-points): 16 s on 4 vCPUs (AMD EPYC).", "Our DFT code, r²SCAN DFPT Γ-point phonons, permittivity and Born charges with their ground state (18 atoms, 36 k-points, further k-points of its own for the field's response): 34 s on 16 vCPUs (AMD EPYC).", "pydefect, finite-size charge corrections, 29 runs: 2 to 4 s each on 4 vCPUs, summing to 81 s.", "Its runs, timed or not, include those on the perfect crystal, and any on an element, but not those behind its hull of competing phases."]}}